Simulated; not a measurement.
{"material": "amorphous In₆₈Ga₃₂ oxide", "nominal_atomic_percent": {"Ga": 12.8, "In": 27.2, "O": 60.0}, "how_its_cells_were_made": "The learned potential PET-MAD-S 1.6 cooled 6 melts of about 100 atoms (starting temperature 3200 to 3800 K) at 72 to 250 K/ps, with its pressure corrected to DFT's, to 45% of their starting temperature, and then to 300 K in a few ps. VASP, in r²SCAN+rVV10 without spin, then relaxed each glass's atoms and volume at 0 K. Springs kept the hot anions from pairing. So fast a quench leaves more disorder than a real glass has, and the composition may really crystallise or unmix.", "cell": "Number 5 of 6. One cell's values scatter about the glass's.", "atoms_in_the_cell": {"Ga": 13, "In": 27, "O": 60}, "structure": {"method": "A learned potential's quench, last relaxed in r²SCAN+rVV10 by our DFT code.", "cubic_cell_side_angstrom": 10.847, "positions_angstrom": {"Ga": [[7.27, 0.62, 4.14], [9.78, 5.19, 9.66], [7.64, 10.8, 8.86], [0.84, 4.83, 7.46], [5.81, 8.71, 5.38], [4.92, 8.59, 8.63], [1.58, 0.89, 1.45], [3.41, 7.17, 3.75], [0.79, 2.05, 8.62], [8.95, 8.89, 3.28], [1.44, 3.86, 0.74], [5.68, 0.56, 6.86], [10.42, 10.25, 10.09]], "In": [[0.39, 1.13, 4.5], [3.58, 6.36, 6.97], [4.08, 0.28, 10.09], [6.36, 1.57, 1.03], [3.71, 6.74, 0.58], [9.44, 2.4, 0.16], [10.01, 6.38, 1.51], [4.58, 10.05, 2.34], [6.54, 6.61, 3.01], [1.32, 8.85, 1.8], [0.96, 7.62, 5.36], [1.65, 7.69, 9.29], [7.01, 8.54, 0.31], [6.78, 4.97, 0.3], [9.03, 8.0, 8.75], [3.69, 3.79, 9.41], [4.04, 3.92, 2.6], [2.42, 10.05, 7.08], [9.0, 2.61, 6.4], [8.84, 6.24, 5.33], [9.61, 9.94, 6.09], [8.53, 3.74, 3.18], [0.86, 4.43, 4.26], [3.31, 2.26, 6.14], [6.07, 3.76, 5.54], [6.71, 5.96, 7.92], [6.72, 2.81, 8.72]], "O": [[0.88, 9.78, 5.69], [8.03, 5.46, 1.86], [0.06, 9.0, 8.84], [5.97, 0.63, 2.87], [5.86, 6.82, 0.79], [5.74, 4.66, 9.32], [7.38, 8.51, 2.37], [5.68, 10.23, 0.45], [4.59, 8.62, 3.98], [5.79, 3.54, 1.54], [1.43, 7.14, 0.45], [3.25, 4.69, 0.41], [10.58, 3.41, 7.88], [10.09, 8.43, 1.92], [7.37, 5.01, 4.38], [3.78, 6.99, 9.23], [0.43, 2.27, 1.29], [1.8, 2.96, 9.93], [8.38, 3.98, 9.92], [9.73, 8.12, 4.88], [5.36, 5.51, 6.49], [1.98, 4.13, 2.54], [10.07, 5.55, 3.45], [7.11, 7.56, 4.85], [1.68, 7.68, 3.42], [3.96, 0.2, 6.09], [10.6, 4.63, 0.43], [3.43, 8.61, 1.47], [2.02, 7.83, 7.19], [4.4, 3.17, 4.48], [2.68, 4.46, 7.6], [0.34, 6.0, 8.79], [1.01, 10.33, 0.33], [3.41, 0.81, 1.23], [4.93, 2.15, 9.93], [8.94, 10.59, 4.03], [8.65, 6.46, 7.43], [7.57, 1.4, 10.15], [7.59, 3.99, 7.11], [10.27, 1.14, 9.49], [7.49, 2.3, 4.78], [8.29, 2.19, 1.84], [1.62, 2.69, 5.17], [8.94, 6.72, 10.41], [2.18, 1.21, 7.83], [8.33, 9.54, 7.59], [1.27, 0.01, 3.02], [5.74, 10.43, 8.53], [3.25, 9.56, 9.04], [0.14, 5.62, 5.93], [8.59, 9.72, 10.23], [6.53, 10.41, 5.51], [10.04, 2.99, 4.43], [4.48, 6.0, 2.82], [7.52, 1.25, 7.49], [5.17, 2.42, 7.11], [2.69, 6.1, 5.09], [6.58, 7.81, 9.12], [4.8, 8.22, 6.83], [10.27, 1.01, 6.37]]}}, "density": {"method": "The volume that VASP's r²SCAN+rVV10 gave after the learned potential's quench.", "known_error": "It was 4% from the measured density (root mean square) in 45 oxide glasses and dense films.", "g_per_cm3": 6.46}, "thermal_conductivity": {"method": "Calculated by the harmonic theory of Allen and Feldman, in r²SCAN+rVV10 without spin, by our plane-wave PAW DFT code. That relaxed the cell's atoms again at its volume, to 0.003 eV/Å, and found its force constants by perturbation theory, at 500 eV and Γ. They were interpolated to 4×4×4 wavevectors, with the long-ranged forces of the Born charges. A mode's diffusivity sums its couplings to the others by the heat flux, and we gave that sum's delta function a Gaussian's standard deviation of 1 meV, which is four spacings of the lower half of the modes. The modes have Bose–Einstein statistics, and the structure is frozen at every temperature. Anharmonicity, the long free paths of sound waves, any electrons' heat and a film's interfaces are left out.", "known_error": "It usually reads low, and it failed its check on films. For about 55 bulk oxide glasses at room temperature, it gave a median 0.8 of the measured value, and 0.65 to 1.1 for eight in ten. About a quarter of those were measured as diffusivities, which we multiplied by our own heat capacities. For 19 oxide and nitride films the median was 0.8 too, but that range was 0.5 to 1.6, and it predicted the changes between one laboratory's films no better than assuming none. In–Zn and In–Ga–Zn oxides read 0.45 to 0.75, and no oxide of Hf or Zr could be checked. Other temperatures are nearly unchecked, and the cold values can be much lower still, as Si₃N₄'s was at 100 K.", "at_300_k_w_per_m_k": 0.772, "along_x_y_and_z_at_300_k_w_per_m_k": [0.813, 0.76, 0.742], "by_temperature_w_per_m_k": {"100 K": 0.438, "150 K": 0.571, "200 K": 0.664, "250 K": 0.728, "300 K": 0.772, "400 K": 0.825, "500 K": 0.854, "600 K": 0.871}}, "dielectric_response": {"method": "Perturbation theory in r²SCAN+rVV10 by our DFT code, on a shifted 2×2×2 mesh, with the ions' part from the harmonic modes at Γ. One soft mode can dominate that part in a cell.", "known_error": "These weren't themselves checked against measurements. In 356 oxide cells both constants were a median 2% above those of a method in VASP, whose static constant erred by about 25% against measured oxides. That one was 1.6 to 1.8 times too high for five of nine films with much La or Zr, and only 0.4 to 0.6 of the four highest measured constants, those of Nb₂O₅, SrTa₂O₆, LaLuO₃ and a bismuth borate.", "electronic_dielectric_constant": 4.28, "static_dielectric_constant": 16.2, "mean_born_charges_e": {"Ga": 2.94, "In": 3.27, "O": -2.11}}, "notes_on_the_results": {"remarks": ["2 of the 6 melts showed Bragg peaks at first, and ended amorphous only when cooled again, faster."]}, "run_times": ["r²SCAN+rVV10 relaxation, perturbation theory with a field and Allen–Feldman sums in our DFT code (100 atoms): 626 s on 16 vCPUs (AMD EPYC)."]}